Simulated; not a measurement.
{"formula": "Sc2NiIrAl4", "space_group": "Amm2", "property": "Bader charges", "method": {"name": "r²SCAN, with Bader's analysis of the density", "program": "our DFT code", "known_error": "In our tests on over 100 crystals, our DFT code's and VASP's mean charges of an element differed by 0.01 e in the median, and by about 0.3 e at most, in perchlorates, where our DFT code's match a calculation with all the electrons."}, "notes": ["Sites are numbered by element in the order of the structure's list, and are given only where an element's atoms differ by 0.05 e or more.", "A Bader charge is not an oxidation state: in a salt it's usually smaller, and in an alloy it also counts how the atoms share the space.", "Our own script averages the atoms' charges, and gives any maximum of the density on a bond between two like atoms of a non-metal or metalloid to those atoms.", "Electrons between the atoms, as in an electride, count as an atom's unless the density has a maximum there.", "The values leave out spin–orbit coupling."], "structure": {"cell": {"a": 6.84, "b": 4.047, "c": 9.549}, "sites": [["Sc", "2a", 0, 0, 0], ["Sc", "2b", 0.5, 0, 0.137], ["Ni", "2a", 0, 0, 0.276], ["Ir", "2b", 0.5, 0, 0.8544], ["Al", "4c", 0.191, 0, 0.7125], ["Al", "4c", 0.2945, 0, 0.4183]], "relaxed_in": "r²SCAN", "starting_structure": "a calculated one from the Open Quantum Materials Database"}, "values": {"mean_charges_e": {"Sc": 1.57, "Ni": -3.19, "Ir": -4.38, "Al": 1.11}, "charges_of_unlike_sites_e": {"Sc1": 1.53, "Sc2": 1.61, "Al1": 1.04, "Al2": 1.18}, "mean_basin_volumes_Å3": {"Sc": 11.5, "Ni": 26.9, "Ir": 36.1, "Al": 11.5}}, "ground_state": {"method": "r²SCAN", "program": "our DFT code", "energy_above_hull_meV_per_atom": 40, "magnetic_order": "none"}, "run_times": {"this_property": ["Our DFT code, r²SCAN single point with Bader charges (8 atoms, 800 k-points): 52 s on 4 vCPUs (Intel Xeon)."]}}